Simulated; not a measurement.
{"step": "SiH4* + I* → SiH3* + HI*", "face": "Mo(111)", "about": "Part of a network of reactions for the thermal atomic layer deposition of Mo on itself. The slab was cut from the crystal at rev-vdW-DF2's lattice (a = 3.149 Å), and is 9.7 Å thick, with its lowest 50% of atoms held. In rev-vdW-DF2 its surface energy is 8% above that of the lowest face that was tried, (110). In rev-vdW-DF2's tests of this slab with Cl, CO and an adatom, a finer k-mesh than the energies' moved an energy of adsorption by up to 0.03 eV (1.5%), a wider cell (where the site was the same) by 0.010 eV (0.6%), and more held layers by 0.06 eV (3.7%), where the percentages are of those energies' mean size.", "method": "Plane-wave PAW DFT in our DFT code. rev-vdW-DF2 made the structures and vibrations, from starts that learned potentials proposed, and r²SCAN+rVV10, optB88-vdW and RPBE are single points on those structures. optB88-vdW is close kin to rev-vdW-DF2, so their agreement shows little, and RPBE has no dispersion, so it binds large fragments too weakly. A star marks what is adsorbed. Each fragment is alone in its cell on a clean face, where a film that grows is crowded and rough. Energies are electronic, with no zero-point energy unless they say so. The slab is Mo84, with its lowest 42 atoms held, in a cell of 1.20 nm² by 27.5 Å, with a dipole correction. Its k-mesh is 2×2 shifted for structures and 3×3 shifted for energies, which are extrapolated from a Gaussian smearing of 0.2 eV. Each energy had a search for lower electronic states. rev-vdW-DF2's also tested for a magnet, and the other methods have spin only where it found one. Reactants and products are each at their lowest found, and apart, from runs that aren't among those timed here. For a metal complex that any cycle doses, a whole silane, H2, O2, O3 and N2O, that is only among the forms in which it lands from the gas.", "search": "The learned potential PET-MAD began 36 scans and 80 guesses with the bonds half made, and refined the lowest.", "known_errors": ["Against 9 binding energies of H, O and small molecules on Ru, Rh and Ir, derived from measurements, the mean absolute error was 0.33 eV (29% of the mean size) in rev-vdW-DF2, 0.49 (43%) in r²SCAN+rVV10, 0.33 (29%) in optB88-vdW and 0.29 (25%) in RPBE. In rev-vdW-DF2, all of them were too strong. RPBE's error is mostly that of NH₃ and two alkanes, which it binds too weakly or not at all. In rev-vdW-DF2, 7 differences between them of over 0.2 eV (0.61 on average) were 25% off, and 100% had the right sign. So rev-vdW-DF2 missed our pass mark (0.2 eV and 25%, with differences under 50% off and 85% right in sign). Trends between faces are barely tested. No measured case had a halogen, a precursor or a large ligand, or was on Mo or a compound.", "A random 162 steps were searched again on PET-MAD alone, about three times as hard and from another seed. In rev-vdW-DF2 its top was over 0.1 eV lower (about 14% of a typical barrier) in 24, and that much higher in 11. Only 10 of the lower ones were converged saddles that lead to the products, and those were at most 0.5 eV lower.", "As a test of the program alone, VASP made r²SCAN+rVV10 single points on the same structures for 1099 steps of smaller fragments without spin. Its barriers differed from our DFT code's by a mean 0.004 eV (0.6% of their mean size), and by at most 0.03."], "outcome": "Its barrier is unknown, which doesn't show that the step is slow. The search with the potential found no path from these reactants to these products.", "reaction_energy_eV": {"rev-vdW-DF2": -0.23, "r²SCAN+rVV10": -0.39, "optB88-vdW": 0.05, "RPBE": -0.06, "range": "0.44 eV, 241% of their mean size (0.44 eV without RPBE)", "signs": "differ"}, "run_times": ["a search for a fragment's poses with the learned potential PET-MAD (89 atoms): 348 s on 16 vCPUs (Intel Xeon).", "a search for a step's saddles with the learned potential PET-MAD (90 atoms): 915 s on 16 vCPUs (Intel Xeon)."]}